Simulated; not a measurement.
{"formula": "Zn8GaAl6", "space_group": "P-3", "property": "plasma frequency and Fermi velocity", "method": {"name": "r²SCAN", "program": "The DFT code and BoltzTraP2 26.3.1", "known_error": "In our tests on 28 metals, its plasma frequencies missed the measured ones by 13% in the median and were mostly too high, most of all in the magnets Fe and FeSn, at 1.7 and 2.6 times the measured."}, "notes": ["BoltzTraP2 interpolated the bands from 10308 irreducible k-points. The sums over the Fermi surface are at 300 K, without spin–orbit coupling. The plasma frequency is Drude's, unscreened. All electrons are taken to have one mean free path λ, which isn't calculated. Correlations that make electrons heavier are left out."], "structure": {"cell": {"a": 7.539, "c": 4.902}, "sites": [["Zn", "2d", "1/3", "2/3", 0.3773], ["Zn", "6g", 0.0058, 0.3258, 0.5817], ["Ga", "1a", 0, 0, 0], ["Al", "6g", 0.1343, 0.6991, 0.9212]], "relaxed_in": "r²SCAN", "starting_structure": "a calculated one from the Alexandria database"}, "values": {"plasma_frequency_eV": 7.02, "rms_fermi_velocity_1e5_m_per_s": 9.54, "resistivity_times_mean_free_path_1e-16_ohm_m2": 10.2, "lowest_plasma_frequency_eV": 6.98, "highest_plasma_frequency_eV": 7.11, "resistivity_times_mean_free_path_along_best_axis_1e-16_ohm_m2": 9.71, "resistivity_times_mean_free_path_along_worst_axis_1e-16_ohm_m2": 10.5}, "ground_state": {"method": "r²SCAN", "program": "dft", "energy_above_hull_meV_per_atom": 120, "magnetic_order": "none"}, "notes_on_the_results": {"notes": ["The plasma frequency is 6.98 eV in the ab plane and 7.11 along c, with a root mean square of 7.02. On their own k-mesh, these sums have 0.33 states per eV and atom at the Fermi level.", "The resistivity times λ is 10.5 × 10⁻¹⁶ Ω m² in the ab plane and 9.71 along c, with a harmonic mean of 10.2."]}, "run_times": {"this_property": ["r²SCAN single point with band energies, 17 runs (15 atoms, 243 k-points): from 10 s (bands at 58 k-points) to 2.2 min (bands at 1,703 k-points) on 16 vCPUs, summing to 14 min.", "BoltzTraP2, band interpolation and Boltzmann transport, 4 runs (15 atoms, 9 bands): from 13 s (58 irreducible k-points) to 22 s (1,156 irreducible k-points) on 4 vCPUs (AMD EPYC), summing to 72 s.", "BoltzTraP2, band interpolation and Boltzmann transport, 2 runs (15 atoms, 9 bands): 62 s (3,406 irreducible k-points) and 7.5 min (10,308 irreducible k-points) on 32 vCPUs (AMD EPYC).", "Together these used 8.4 vCPU-hours."]}}